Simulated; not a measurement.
{"material": "amorphous Sb₃₇Ge₂₇Te₃₆", "family": "selector and phase-change alloys", "design": {"base": "Te", "second": "Ge", "second_percent": 27, "third": "Sb", "third_percent": 37, "fourth": null, "fourth_percent": 0}, "nominal_atomic_percent": {"Ge": 27.0, "Sb": 37.0, "Te": 36.0}, "method": "One cell of this glass, which learned potentials quenched from the melt and DFT then relaxed. One cell's values scatter about the glass's. The melts were cooled under a load, which was chosen to bring six trial glasses near their measured densities. So fast a quench leaves more disorder than a real glass has, and the composition may really crystallise or unmix. VASP then calculated the cells in r²SCAN+rVV10 at one k-point, without spin. A learned potential proposes how the ions follow a strain or a field, and directions in which it slides are pinned. That can leave one cell's modulus a fifth too high. The moduli are Voigt's averages, an upper bound. Neighbours are counted within 0.4 Å of the sum of their covalent radii but not across four-membered rings, and their means are over the atoms. The mean bond length averages each kind of bond's median. The formation energy is from the elements' crystals and molecules, with no correction. The electrons' responses are plain r²SCAN's. The spectrum is of independent electrons on a finer mesh, with the empty bands raised by HSE06's shift. Tauc's line is fitted where α is 100,000 to 400,000 per cm. The index is at 1550 nm, from that spectrum alone. The index leaves out the defects' absorption, below the Tauc gap or under 0.25 eV in r²SCAN. A nearly gapless cell's index can be a fifth from the others'.", "check_against_measurements": {"summary": "Against measurements on chalcogenide films and glasses, this method's mean error, and its root-mean-square error in a change, were: density 3% low and 4% (32 cases, and 1 with no value); Young's modulus 14% low and 20% (32 cases); index 7% high and 11% (18 cases); dielectric constant κ 4% high and 24% (8 cases, and 2 with no value); Tauc gap 22% low and 29% (27 cases). Over amorphous materials of all sorts, they were 1% high and 2% for 50 bond lengths, and 1% high and 13% for 53 coordination numbers. Between like materials the Tauc gap did no better than predicting no change. There were too few cases to judge dielectric constant κ. No formation energy or thermal conductivity was compared.", "properties": {"density": {"bar": "met", "least_change_taken_as_resolved": "10%"}, "Young's modulus": {"bar": "missed, with an error in a change of 20%, against a bar of 13% and 44% for predicting no change", "least_change_taken_as_resolved": "22%"}, "refractive index": {"bar": "missed, with an error in a change of 11%, against a bar of 3.5% and 22% for predicting no change", "least_change_taken_as_resolved": "13%"}, "mean bond length": {"bar": "missed, with an error in a change of 2.7% among films, against a bar of 2% and 22% for predicting no change", "least_change_taken_as_resolved": "4%"}, "mean coordination number": {"bar": "missed, with an error in a change of 13% (15% among films), against a bar of 10% and 69% for predicting no change", "least_change_taken_as_resolved": "17%"}}, "failed": {"Tauc gap, between like materials": "an error in a change of 29%, against a bar of 9% and 24% for predicting no change"}}, "atoms_in_the_cell": {"Ge": 28, "Sb": 38, "Te": 37}, "density_g_per_cm3": 5.798, "youngs_modulus_gpa": 24.268, "mean_coordination": 2.971, "mean_bond_length_angstrom": 2.761, "formation_energy_ev_per_atom": 0.087, "bulk_modulus_gpa": 21.84, "shear_modulus_gpa": 9.229, "failures": [], "structure_from_the_learned_potential": {"cubic_cell_side_angstrom": 14.733, "positions_angstrom": {"Ge": [[5.184, 8.183, 8.946], [14.685, 13.5, 13.659], [13.666, 4.641, 6.681], [4.742, 7.043, 1.606], [8.559, 4.527, 9.87], [9.738, 9.514, 2.883], [5.902, 14.6, 3.629], [10.48, 4.533, 11.432], [9.511, 5.577, 4.853], [4.192, 8.051, 3.799], [4.151, 3.229, 2.858], [4.901, 5.377, 11.328], [9.144, 13.892, 13.39], [2.216, 4.774, 2.674], [11.619, 5.327, 7.97], [9.998, 13.69, 2.662], [6.119, 13.611, 10.991], [0.009, 3.651, 2.941], [8.887, 1.084, 11.926], [3.441, 6.501, 9.672], [3.036, 13.998, 14.516], [11.505, 10.94, 7.052], [1.054, 5.002, 12.123], [13.419, 5.258, 4.314], [0.159, 9.312, 5.827], [4.657, 3.016, 5.32], [10.519, 12.244, 12.15], [6.551, 3.644, 10.934]], "Sb": [[8.028, 0.165, 9.571], [0.274, 11.994, 7.551], [7.139, 2.57, 13.279], [13.407, 2.984, 0.651], [4.764, 9.359, 11.375], [3.7, 9.469, 7.129], [13.644, 14.642, 2.308], [5.164, 0.433, 12.925], [3.098, 1.614, 11.241], [12.189, 6.311, 10.438], [11.872, 0.937, 9.273], [10.006, 7.213, 6.874], [11.231, 6.138, 2.91], [0.518, 1.349, 4.248], [10.671, 3.724, 1.408], [2.466, 6.409, 0.49], [2.798, 6.14, 5.02], [5.257, 11.919, 7.144], [8.917, 3.049, 5.427], [12.141, 13.367, 6.18], [1.45, 5.394, 7.93], [10.328, 13.123, 9.532], [12.429, 11.998, 14.061], [3.265, 10.231, 13.996], [11.824, 8.209, 13.649], [11.378, 2.058, 11.898], [7.915, 6.932, 8.931], [10.015, 3.105, 8.138], [10.244, 8.511, 9.885], [1.809, 10.106, 9.21], [13.218, 1.992, 6.273], [7.209, 6.37, 3.833], [8.95, 10.944, 6.264], [2.584, 10.09, 3.321], [7.0, 13.323, 0.182], [4.413, 11.589, 1.654], [1.249, 9.031, 0.948], [2.864, 0.184, 7.872]], "Te": [[0.337, 7.344, 3.954], [2.518, 13.032, 5.809], [0.8, 12.737, 1.335], [11.27, 2.028, 4.134], [3.369, 3.898, 13.022], [5.962, 4.524, 1.473], [9.307, 13.767, 5.954], [7.603, 10.771, 8.679], [6.363, 8.822, 5.043], [1.828, 7.441, 11.593], [13.935, 5.382, 13.958], [0.052, 7.99, 8.227], [12.728, 10.727, 9.33], [12.658, 12.339, 3.623], [5.104, 2.296, 9.29], [6.673, 11.459, 12.384], [12.099, 9.417, 1.485], [4.051, 12.62, 9.673], [9.143, 11.524, 1.116], [3.675, 0.671, 2.405], [1.148, 1.17, 13.826], [5.921, 9.264, 0.701], [9.596, 9.667, 12.488], [12.306, 9.176, 5.302], [0.336, 14.392, 9.141], [6.239, 12.062, 4.009], [5.671, 5.137, 6.359], [0.249, 3.679, 10.022], [6.19, 7.226, 12.622], [10.996, 0.092, 0.292], [8.618, 7.503, 1.506], [7.786, 0.825, 2.088], [13.875, 9.897, 12.693], [5.917, 0.841, 6.053], [9.553, 5.207, 13.762], [1.909, 12.327, 12.383], [2.273, 2.735, 6.415]]}}, "structure_relaxed_by_dft": {"cubic_cell_side_angstrom": 14.827, "positions_angstrom": {"Ge": [[5.195, 8.259, 9.176], [14.757, 13.652, 13.798], [13.638, 4.694, 6.723], [4.806, 7.223, 1.509], [8.609, 4.562, 9.861], [9.718, 9.477, 2.906], [5.882, 14.636, 3.586], [10.534, 4.456, 11.436], [9.648, 5.731, 4.89], [4.26, 8.151, 3.738], [4.286, 3.406, 2.804], [5.017, 5.422, 11.388], [9.244, 13.917, 13.507], [2.265, 4.866, 2.689], [11.602, 5.396, 8.003], [9.969, 13.663, 2.607], [6.093, 13.705, 11.063], [0.073, 3.698, 2.979], [8.98, 1.028, 12.026], [3.552, 6.328, 9.585], [3.024, 14.162, 14.599], [11.588, 11.082, 7.09], [1.007, 5.014, 12.195], [13.559, 5.295, 4.355], [0.211, 9.482, 6.015], [4.847, 3.1, 5.305], [10.597, 12.205, 12.281], [6.688, 3.657, 11.056]], "Sb": [[8.007, 0.164, 9.692], [0.218, 12.092, 7.859], [7.311, 2.581, 13.42], [13.481, 3.15, 0.695], [4.854, 9.486, 11.657], [3.657, 9.435, 7.249], [13.709, 0.011, 2.4], [5.193, 0.461, 13.029], [3.167, 1.639, 11.299], [12.217, 6.322, 10.511], [11.841, 0.765, 9.314], [10.063, 7.331, 6.942], [11.464, 6.234, 2.973], [0.576, 1.397, 4.34], [10.774, 3.79, 1.607], [2.459, 6.519, 0.511], [2.784, 6.26, 4.983], [5.189, 11.94, 7.047], [8.817, 3.259, 5.505], [12.419, 13.499, 6.233], [1.242, 5.331, 7.945], [10.253, 13.104, 9.693], [12.6, 11.902, 14.126], [2.707, 10.082, 13.943], [11.798, 8.019, 13.936], [11.485, 1.975, 11.912], [7.942, 7.004, 8.991], [10.011, 3.139, 8.132], [10.297, 8.519, 10.004], [1.827, 10.091, 9.359], [13.291, 2.012, 6.255], [7.307, 6.387, 3.824], [9.075, 11.304, 6.112], [2.686, 10.253, 3.258], [7.059, 13.345, 0.197], [4.269, 11.453, 1.146], [1.003, 8.919, 1.261], [2.842, 0.219, 7.913]], "Te": [[0.36, 7.452, 4.132], [2.356, 13.171, 5.904], [0.807, 12.944, 1.415], [11.344, 2.035, 4.154], [3.413, 3.918, 13.05], [5.946, 4.701, 1.183], [9.588, 14.108, 6.203], [7.584, 10.89, 8.441], [6.424, 8.757, 5.114], [1.95, 7.379, 11.503], [14.053, 5.61, 14.244], [14.806, 8.1, 8.356], [12.757, 10.861, 9.436], [12.765, 12.471, 3.662], [5.197, 2.409, 9.355], [6.91, 11.501, 12.244], [12.06, 9.588, 1.483], [4.071, 12.759, 9.646], [9.156, 11.458, 1.042], [3.713, 0.852, 2.379], [1.164, 1.28, 13.883], [6.253, 9.379, 0.827], [9.646, 9.613, 12.612], [12.433, 9.268, 5.401], [0.262, 14.6, 9.294], [6.143, 12.107, 3.867], [6.296, 4.906, 6.524], [0.152, 3.658, 10.051], [6.307, 7.274, 12.727], [11.074, 0.031, 0.361], [8.721, 7.446, 1.435], [7.837, 0.708, 2.033], [13.84, 9.638, 12.779], [5.963, 0.806, 5.99], [9.534, 4.975, 13.801], [1.921, 12.431, 12.488], [2.491, 2.904, 6.453]]}}, "run_times": ["melt and quench on a learned NEP in LAMMPS, and an anneal on PET-MAD-S 1.6, 6 runs (97 to 103 atoms): 793 to 879 s each on 4 vCPUs (AMD EPYC).", "r²SCAN+rVV10 relaxation in VASP, 6 runs (97 to 103 atoms): 616 to 933 s each on 16 vCPUs (AMD EPYC, Intel Xeon).", "r²SCAN response to a field in VASP, with no result, 2 runs: 59 to 64 s each on 16 vCPUs (AMD EPYC).", "r²SCAN+rVV10 elastic constants in VASP, 6 runs (97 to 103 atoms): 690 to 1,100 s each on 16 vCPUs (AMD EPYC, Intel Xeon).", "HSE06 levels in VASP, 4 runs (97 to 103 atoms): 133 to 244 s each on 16 vCPUs (AMD EPYC, Intel Xeon).", "r²SCAN optical spectrum in VASP, 4 runs (97 to 103 atoms): 364 to 557 s each on 16 vCPUs (AMD EPYC).", "r²SCAN response to a field in VASP, 2 runs (97 to 103 atoms): 1,710 to 1,745 s each on 16 vCPUs (Intel Xeon).", "r²SCAN+rVV10 force constants in VASP, 2 runs (97 to 103 atoms): 494 to 683 s each on 16 vCPUs (AMD EPYC)."]}